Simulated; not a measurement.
{"formula": "Ba3Ta2MoO9", "space_group": "P-3m1", "property": "relaxed structure and formation energy", "method": {"name": "r²SCAN+U (U = 2.7 eV on Mo)", "program": "dft", "known_error": "On oxides and halides with a U in our tests, it missed measured formation enthalpies by 0.03 eV per atom and volumes by 1% on average. Its competing phases and elements may have used any of our builds. Put on one zero, their energies agreed within 0.13 meV per atom in nine of ten, but about one magnetic run in fifty ended in another state."}, "notes": ["A learned potential took the relaxation's first steps, and DFT finished it. No distortion of lower symmetry was looked for, except any that an order of spins or orbitals brings, so the crystal may be unstable against one.", "The values with spin–orbit coupling rest on a further run, with no atom moved and the spins started along c. All the others leave it out.", "The hull is built from a list of measured and predicted phases of these elements, in the same method. Most of those were relaxed by a learned potential and then loosely by DFT, which in a few left the potential's cell as it was.", "The energies of the metals with a U, and of O₂, F₂ and Cl₂, each have a shift that is fitted to measured formation enthalpies.", "The states at the Fermi level are averaged over about 0.1 eV.", "A label such as Ba1 counts that element's sites, in the structure's order.", "The formation energy is relative to bcc Ba, bcc Ta, Mo's fitted energy and O₂'s fitted energy.", "Our list of phases has no other structure of this formula, so none was compared.", "r²SCAN+U can choose the wrong magnetic order, or give one to a crystal that really has none."], "caution": "Some of these results are doubtful; see the notes after them.", "values": {"formation_energy_eV_per_atom": -3.145, "energy_above_hull_meV_per_atom": 54, "band_gap_eV": 0.0, "states_at_fermi_level_per_eV_per_atom": 0.12, "unenhanced_sommerfeld_coefficient_mJ_per_K2_per_mol_of_atoms": 0.29, "density_g_per_cm3": 8.09, "volume_Å3_per_atom": 13.87, "magnetic_order": "ferromagnetic", "kind_of_order_is_decided_in_this_method": true, "net_moment_μB_per_formula_unit": 2.0, "formation_energy_with_spin_orbit_eV_per_atom": -3.143, "band_gap_with_spin_orbit_eV": 0.0, "states_at_fermi_level_with_spin_orbit_per_eV_per_atom": 0.13, "dimensions_of_bonding": 3, "is_polar": false, "nearest_neighbours_Å": {"Ta–O": 1.97, "Mo–O": 2.13, "Ba–O": 2.89}, "neighbours": {"Ba1": "12 O (6 at 2.89 and 6 at 2.90 Å) [BaO₁₂ cuboctahedron]", "Ba2": "12 O (9 at 2.90 and 3 at 2.94 Å) [BaO₁₂ cuboctahedron]", "Ta": "6 O (3 at 1.97 and 3 at 2.06 Å) [TaO₆ octahedron]", "Mo": "6 O at 2.13 Å [MoO₆ octahedron]", "O1": "2 Ta at 2.06 Å (180° apart) and 4 Ba (2 at 2.90 and 2 at 2.94 Å)", "O2": "1 Ta at 1.97 Å, 1 Mo at 2.13 Å (Ta–O–Mo 179°) and 4 Ba (1 at 2.89 and 3 at 2.90 Å)"}, "shortest_distances_of_other_pairs_Å": {"Ba–Ta": 3.52, "Ba–Mo": 3.54}, "lowest_mixture_of_other_formulas": [{"formula": "Ba5Ta4O15", "space_group": "P-3m1", "share_of_atoms": 0.533, "formation_energy_eV_per_atom": -3.408, "structure_is_from": "the Materials Project"}, {"formula": "Ba2TaMoO6", "space_group": "Fm-3m", "share_of_atoms": 0.444, "formation_energy_eV_per_atom": -3.107, "structure_is_from": "Alexandria"}, {"formula": "Mo", "share_of_atoms": 0.022}], "energy_above_that_mixture_meV_per_atom": 54}, "structure": {"cell": {"a": 5.806, "c": 7.126}, "sites": [["Ba", "1a", 0, 0, 0], ["Ba", "2d", "1/3", "2/3", 0.3382], ["Ta", "2d", "1/3", "2/3", 0.8316], ["Mo", "1b", 0, 0, 0.5], ["O", "3e", 0.5, 0, 0], ["O", "6i", 0.1713, 0.8287, 0.6749]], "relaxed_in": "r²SCAN+U (U = 2.7 eV on Mo)", "before_relaxation": {"source": "a calculated one from the Alexandria database", "space_group": "P-3m1", "cell": {"a": 5.876, "c": 7.21}, "sites": [["Ba", "1a", 0, 0, 0], ["Ba", "2d", "1/3", "2/3", 0.3375], ["Ta", "2d", "1/3", "2/3", 0.8324], ["Mo", "1b", 0, 0, 0.5], ["O", "3e", 0.5, 0, 0], ["O", "6i", 0.1719, 0.8281, 0.6758]]}}, "notes_on_the_results": {"notes": ["Through its 12 O, Ba1 shares faces with 6 Ba, 6 Ta and 2 Mo, and corners with 12 Ba. Through its 12 O, Ba2 shares faces with 6 Ba, 5 Ta and 3 Mo, and corners with 12 Ba. Through its 6 O, Ta shares faces with 8 Ba, and corners with 3 Ta (Ta–O–Ta 180°) and 3 Mo. Through its 6 O, Mo shares faces with 8 Ba, and corners with 6 Ta.", "The lowest calculated mixture of competing phases rests on the fitted energy of Mo, with which that metal's compounds are usually off by 0.1 eV for each of its atoms, and seldom by over 0.3. Alloys and other metal-rich compounds of Mo are left out in r²SCAN+U, and one of them might lower the mixture.", "The Mo ions lie on a symmetry axis and, by a rough count from the net moment, may have their d level partly filled, and no run started from a Jahn–Teller distortion that alternates from ion to ion. So r²SCAN+U could have missed a gap that needs such a distortion, or an order of the orbitals or charges.", "Occupations of the d shells' natural orbitals, out of 1 for each spin, with U = 2.7 eV on Mo: Mo, majority 0.97 × 3, 0.28 × 2 and minority 0.25 × 2, 0.19 × 3.", "The electrons with a U may settle in several states, and this is the lowest that a search found in this cell.", "Its Fermi level lies about 0.8 eV above a gap of about 1.3 eV, with 1 electron between them for every 15 atoms.", "The crystal comes out as a metal with its U, which suits insulators: a U favours moments, and an order of charges or orbitals that would open a gap can be missed."]}, "run_times": {"relaxation_and_ground_state": ["The learned potential PET-MAD, first guess at the structure, which DFT may not use (15 atoms): 15 s on 4 vCPUs (Intel Xeon).", "r²SCAN+U single point, 6 runs (15 atoms): from 9 s (36 k-points, spin-polarised, light settings) to 17 s (144 k-points, spin-polarised, light settings) on 4 vCPUs (AMD EPYC), summing to 77 s.", "r²SCAN+U single point, 7 runs (spin-polarised): from 10 s (30 atoms, 72 k-points, light settings) to 38 s (60 atoms, 144 k-points) on 16 vCPUs (AMD EPYC), summing to 2.4 min.", "r²SCAN+U search for the lowest filling of the orbitals, 2 runs (15 atoms, 18 k-points, spin-polarised, light settings): 10 s each on 4 vCPUs (AMD EPYC).", "r²SCAN+U relaxation, 3 runs (spin-polarised): from 16 s (15 atoms, 243 k-points, 6 steps) to 85 s (60 atoms, 98 k-points, 5 steps) on 16 vCPUs (AMD EPYC), summing to 2.3 min.", "r²SCAN+U single point with band energies, 2 runs (15 atoms, 525 k-points, spin-polarised): 21 s (bands at 58 k-points) and 32 s (bands at 117 k-points) on 16 vCPUs (AMD EPYC).", "r²SCAN+U single point with density of states (15 atoms, 100 k-points, 800-point k-mesh for the density of states, spin-polarised): 16 s on 16 vCPUs (AMD EPYC).", "r²SCAN+U+SOC single point with density of states (15 atoms, 100 k-points, 800-point k-mesh for the density of states): 2.0 min on 16 vCPUs (AMD EPYC).", "Together these used 2.2 vCPU-hours."]}}